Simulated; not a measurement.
{"material": "amorphous Zr₀.₇Zn₀.₃O₁.₇ on 4H-SiC", "family": "amorphous insulators on GaN and silicon carbide", "design": {"channel": "4H-SiC", "host": "Zr", "guest": "Zn", "share": 0.3, "nitrogen": 0}, "what": "one periodic stack of amorphous Zr₀.₇Zn₀.₃O₁.₇ and 4H-SiC(0001), with two interfaces", "formula": "Zn11Zr26C120H24O75Si120", "method": "Quenched from the melt with the learned potential PET-MAD, and partly relaxed in r²SCAN with the channel's inner planes held. The barriers use this stack's line-up, HSE06 edges for the channel, and dielectric-dependent PBE0 edges for the vibrating glass. The channel is two mirrored halves, whose backs are capped with hydrogen and face each other across a gap.", "check_against_measurements": {"summary": "Barriers for holes were compared with 18 photoemission values from three groups, mostly of simple oxides on GaN. A change of insulator within one group's values was 0.63 eV off, against 1.03 eV for predicting no change, but among the metal oxides alone it was hardly better than predicting no change. Barriers for electrons failed the same check (1.6 eV off, no better than no change), and oxynitrides, the interface's own dipole and the other properties are unchecked.", "properties": {"barrier for holes": {"bar": "missed, with an error in a change of 0.63 eV, where 0.5 was allowed and predicting no change gives 1.03", "least_change_taken_as_resolved": "0.65 eV"}}, "failed": {"barrier for electrons": "an error in a change of 1.63 eV, against a bar of 0.50 and 1.60 for predicting no change"}}, "known_limit": "Against 12 measured cases on GaN and SiC, ten of this method's conduction edges were within about 0.8 eV, as often high as low. MgO's was about 3 eV too low, and that of an oxide of Al and Ti 1.5 eV too high. So a change in the barrier for electrons between insulators was no better than predicting none.", "caveats": ["By our own rule, a cell is partly crystallised if its cations' strongest Bragg peak is over half a perfect crystal's. Glassy ones have 0.15 to 0.4 of it, and some lie between.", "The hybrid's gaps of these glasses can miss those of real films by about 2 eV either way. Silica's is 9.9 eV against a measured 8.9 (Afanas'ev and Stesmans, 2000), and MgO's barriers on GaN are 2.3 eV for holes and 0.1 for electrons, against a measured 1.2 and 2.8 (Supardan and colleagues, 2019)."], "quench_ps": 14.1, "partly_crystallised": false, "strongest_bragg_peak_of_the_cations": 0.359, "barriers_ev": {"electrons": 0.393, "holes": 1.956}, "r2scan_gap_at_one_k_point_ev": 2.728, "largest_force_left_ev_angstrom": 0.1, "structure_from_learned_potential": {"lattice_angstrom": [[9.228, 5.328, 0.0], [-9.228, 5.328, 0.0], [0.0, 0.0, 43.802]], "sites_fractional": [["Si", 0.996, 0.4988, 0.6257], ["Si", 0.1657, 0.8315, 0.6261], ["Si", 0.0024, 0.0048, 0.6265], ["Si", 0.1664, 0.3357, 0.6244], ["Si", 0.3317, 0.6654, 0.6255], ["Si", 0.3345, 0.1646, 0.6254], ["Si", 0.4964, 0.4962, 0.626], ["Si", 0.6649, 0.8318, 0.6258], ["Si", 0.5017, 0.9998, 0.6254], ["Si", 0.6647, 0.3332, 0.6248], ["Si", 0.8337, 0.6656, 0.6259], ["Si", 0.8354, 0.1692, 0.6255], ["C", 0.1648, 0.6652, 0.6117], ["C", 0.3333, 0.997, 0.6115], ["C", 0.168, 0.1679, 0.6114], ["C", 0.3338, 0.501, 0.6109], ["C", 0.4998, 0.8325, 0.6114], ["C", 0.4986, 0.3327, 0.6109], ["C", 0.6656, 0.6654, 0.6125], ["C", 0.8328, 0.9999, 0.6121], ["C", 0.6675, 0.1668, 0.6115], ["C", 0.8317, 0.4999, 0.6107], ["C", 0.0001, 0.8352, 0.6123], ["C", 0.9985, 0.334, 0.6109], ["Si", 0.1663, 0.6664, 0.5684], ["Si", 0.3332, 0.9992, 0.5683], ["Si", 0.1669, 0.1667, 0.5683], ["Si", 0.3335, 0.5002, 0.568], ["Si", 0.4999, 0.8331, 0.5682], ["Si", 0.4996, 0.3334, 0.568], ["Si", 0.6664, 0.6664, 0.5686], ["Si", 0.8332, 0.9999, 0.5684], ["Si", 0.6669, 0.1667, 0.5682], ["Si", 0.8331, 0.5001, 0.568], ["Si", 0.0001, 0.8338, 0.5686], ["Si", 0.9994, 0.3334, 0.568], ["C", 0.1667, 0.5, 0.5539], ["C", 0.3333, 0.8333, 0.5539], ["C", 0.1667, 1.0, 0.5539], ["C", 0.3333, 0.3333, 0.5539], ["C", 0.5, 0.6667, 0.5539], ["C", 0.5, 0.1667, 0.5539], ["C", 0.6667, 0.5, 0.5539], ["C", 0.8333, 0.8333, 0.5539], ["C", 0.6667, 1.0, 0.5539], ["C", 0.8333, 0.3333, 0.5539], ["C", 0.0, 0.6667, 0.5539], ["C", 0.0, 0.1667, 0.5539], ["Si", 0.1667, 0.5, 0.5107], ["Si", 0.3333, 0.8333, 0.5107], ["Si", 0.1667, 1.0, 0.5107], ["Si", 0.3333, 0.3333, 0.5107], ["Si", 0.5, 0.6667, 0.5107], ["Si", 0.5, 0.1667, 0.5107], ["Si", 0.6667, 0.5, 0.5107], ["Si", 0.8333, 0.8333, 0.5107], ["Si", 0.6667, 1.0, 0.5107], ["Si", 0.8333, 0.3333, 0.5107], ["Si", 0.0, 0.6667, 0.5107], ["Si", 0.0, 0.1667, 0.5107], ["C", 0.1667, 0.6667, 0.4963], ["C", 0.3333, 0.0, 0.4963], ["C", 0.1667, 0.1667, 0.4963], ["C", 0.3333, 0.5, 0.4963], ["C", 0.5, 0.8333, 0.4963], ["C", 0.5, 0.3333, 0.4963], ["C", 0.6667, 0.6667, 0.4963], ["C", 0.8333, 0.0, 0.4963], ["C", 0.6667, 0.1667, 0.4963], ["C", 0.8333, 0.5, 0.4963], ["C", 0.0, 0.8333, 0.4963], ["C", 0.0, 0.3333, 0.4963], ["Si", 0.1667, 0.6667, 0.4532], ["Si", 0.3333, 0.0, 0.4532], ["Si", 0.1667, 0.1667, 0.4532], ["Si", 0.3333, 0.5, 0.4532], ["Si", 0.5, 0.8333, 0.4532], ["Si", 0.5, 0.3333, 0.4532], ["Si", 0.6667, 0.6667, 0.4532], ["Si", 0.8333, 0.0, 0.4532], ["Si", 0.6667, 0.1667, 0.4532], ["Si", 0.8333, 0.5, 0.4532], ["Si", 0.0, 0.8333, 0.4532], ["Si", 0.0, 0.3333, 0.4532], ["C", 1.0, 0.5, 0.4389], ["C", 0.1667, 0.8333, 0.4389], ["C", 0.0, 0.0, 0.4389], ["C", 0.1667, 0.3333, 0.4389], ["C", 0.3333, 0.6667, 0.4389], ["C", 0.3333, 0.1667, 0.4389], ["C", 0.5, 0.5, 0.4389], ["C", 0.6667, 0.8333, 0.4389], ["C", 0.5, 1.0, 0.4389], ["C", 0.6667, 0.3333, 0.4389], ["C", 0.8333, 0.6667, 0.4389], ["C", 0.8333, 0.1667, 0.4389], ["Si", 1.0, 0.5, 0.3957], ["Si", 0.1667, 0.8333, 0.3957], ["Si", 0.0, 0.0, 0.3957], ["Si", 0.1667, 0.3333, 0.3957], ["Si", 0.3333, 0.6667, 0.3957], ["Si", 0.3333, 0.1667, 0.3957], ["Si", 0.5, 0.5, 0.3957], ["Si", 0.6667, 0.8333, 0.3957], ["Si", 0.5, 1.0, 0.3957], ["Si", 0.6667, 0.3333, 0.3957], ["Si", 0.8333, 0.6667, 0.3957], ["Si", 0.8333, 0.1667, 0.3957], ["C", 0.1667, 0.6667, 0.3813], ["C", 0.3333, 0.0, 0.3813], ["C", 0.1667, 0.1667, 0.3813], ["C", 0.3333, 0.5, 0.3813], ["C", 0.5, 0.8333, 0.3813], ["C", 0.5, 0.3333, 0.3813], ["C", 0.6667, 0.6667, 0.3813], ["C", 0.8333, 0.0, 0.3813], ["C", 0.6667, 0.1667, 0.3813], ["C", 0.8333, 0.5, 0.3813], ["C", 0.0, 0.8333, 0.3813], ["C", 0.0, 0.3333, 0.3813], ["H", 0.1667, 0.6667, 0.3569], ["H", 0.3333, 0.0, 0.3569], ["H", 0.1667, 0.1667, 0.3569], ["H", 0.3333, 0.5, 0.3569], ["H", 0.5, 0.8333, 0.3569], ["H", 0.5, 0.3333, 0.3569], ["H", 0.6667, 0.6667, 0.3569], ["H", 0.8333, 0.0, 0.3569], ["H", 0.6667, 0.1667, 0.3569], ["H", 0.8333, 0.5, 0.3569], ["H", 0.0, 0.8333, 0.3569], ["H", 0.0, 0.3333, 0.3569], ["Si", 0.0043, 0.5088, 0.0009], ["Si", 0.1699, 0.8429, 0.0018], ["Si", 0.0018, 0.0047, 0.9995], ["Si", 0.167, 0.3349, 0.9995], ["Si", 0.3335, 0.671, 0.9996], ["Si", 0.3385, 0.1717, 0.9998], ["Si", 0.4989, 0.5011, 0.9989], ["Si", 0.6666, 0.8383, 0.9993], ["Si", 0.5007, 0.0038, 0.9995], ["Si", 0.6708, 0.3405, 0.0003], ["Si", 0.8388, 0.6738, 0.9987], ["Si", 0.8348, 0.1738, 0.9997], ["C", 0.17, 0.6738, 0.0146], ["C", 0.3377, 0.0066, 0.0151], ["C", 0.1693, 0.1696, 0.014], ["C", 0.3339, 0.503, 0.0136], ["C", 0.5007, 0.8368, 0.0141], ["C", 0.5028, 0.3386, 0.0142], ["C", 0.6677, 0.6698, 0.0124], ["C", 0.834, 0.0051, 0.0133], ["C", 0.6678, 0.1708, 0.0139], ["C", 0.8365, 0.5071, 0.0146], ["C", 0.0002, 0.8379, 0.0147], ["C", 0.0018, 0.338, 0.0139], ["Si", 0.1674, 0.6678, 0.0576], ["Si", 0.3344, 0.0014, 0.0577], ["Si", 0.1671, 0.1669, 0.0572], ["Si", 0.3335, 0.5004, 0.0571], ["Si", 0.5001, 0.8339, 0.0573], ["Si", 0.5003, 0.3343, 0.0574], ["Si", 0.6667, 0.6669, 0.0567], ["Si", 0.8333, 0.0009, 0.057], ["Si", 0.6667, 0.1672, 0.0572], ["Si", 0.8338, 0.5016, 0.0575], ["Si", 0.9996, 0.8338, 0.0576], ["Si", 0.0002, 0.3338, 0.0573], ["C", 0.1667, 0.5, 0.0717], ["C", 0.3333, 0.8333, 0.0717], ["C", 0.1667, 1.0, 0.0717], ["C", 0.3333, 0.3333, 0.0717], ["C", 0.5, 0.6667, 0.0717], ["C", 0.5, 0.1667, 0.0717], ["C", 0.6667, 0.5, 0.0717], ["C", 0.8333, 0.8333, 0.0717], ["C", 0.6667, 1.0, 0.0717], ["C", 0.8333, 0.3333, 0.0717], ["C", 0.0, 0.6667, 0.0717], ["C", 0.0, 0.1667, 0.0717], ["Si", 0.1667, 0.5, 0.115], ["Si", 0.3333, 0.8333, 0.115], ["Si", 0.1667, 1.0, 0.115], ["Si", 0.3333, 0.3333, 0.115], ["Si", 0.5, 0.6667, 0.115], ["Si", 0.5, 0.1667, 0.115], ["Si", 0.6667, 0.5, 0.115], ["Si", 0.8333, 0.8333, 0.115], ["Si", 0.6667, 1.0, 0.115], ["Si", 0.8333, 0.3333, 0.115], ["Si", 0.0, 0.6667, 0.115], ["Si", 0.0, 0.1667, 0.115], ["C", 0.1667, 0.6667, 0.1294], ["C", 0.3333, 0.0, 0.1294], ["C", 0.1667, 0.1667, 0.1294], ["C", 0.3333, 0.5, 0.1294], ["C", 0.5, 0.8333, 0.1294], ["C", 0.5, 0.3333, 0.1294], ["C", 0.6667, 0.6667, 0.1294], ["C", 0.8333, 0.0, 0.1294], ["C", 0.6667, 0.1667, 0.1294], ["C", 0.8333, 0.5, 0.1294], ["C", 0.0, 0.8333, 0.1294], ["C", 0.0, 0.3333, 0.1294], ["Si", 0.1667, 0.6667, 0.1725], ["Si", 0.3333, 0.0, 0.1725], ["Si", 0.1667, 0.1667, 0.1725], ["Si", 0.3333, 0.5, 0.1725], ["Si", 0.5, 0.8333, 0.1725], ["Si", 0.5, 0.3333, 0.1725], ["Si", 0.6667, 0.6667, 0.1725], ["Si", 0.8333, 0.0, 0.1725], ["Si", 0.6667, 0.1667, 0.1725], ["Si", 0.8333, 0.5, 0.1725], ["Si", 0.0, 0.8333, 0.1725], ["Si", 0.0, 0.3333, 0.1725], ["C", 1.0, 0.5, 0.1867], ["C", 0.1667, 0.8333, 0.1867], ["C", 0.0, 0.0, 0.1867], ["C", 0.1667, 0.3333, 0.1867], ["C", 0.3333, 0.6667, 0.1867], ["C", 0.3333, 0.1667, 0.1867], ["C", 0.5, 0.5, 0.1867], ["C", 0.6667, 0.8333, 0.1867], ["C", 0.5, 1.0, 0.1867], ["C", 0.6667, 0.3333, 0.1867], ["C", 0.8333, 0.6667, 0.1867], ["C", 0.8333, 0.1667, 0.1867], ["Si", 1.0, 0.5, 0.2299], ["Si", 0.1667, 0.8333, 0.2299], ["Si", 0.0, 0.0, 0.2299], ["Si", 0.1667, 0.3333, 0.2299], ["Si", 0.3333, 0.6667, 0.2299], ["Si", 0.3333, 0.1667, 0.2299], ["Si", 0.5, 0.5, 0.2299], ["Si", 0.6667, 0.8333, 0.2299], ["Si", 0.5, 1.0, 0.2299], ["Si", 0.6667, 0.3333, 0.2299], ["Si", 0.8333, 0.6667, 0.2299], ["Si", 0.8333, 0.1667, 0.2299], ["C", 0.1667, 0.6667, 0.2443], ["C", 0.3333, 0.0, 0.2443], ["C", 0.1667, 0.1667, 0.2443], ["C", 0.3333, 0.5, 0.2443], ["C", 0.5, 0.8333, 0.2443], ["C", 0.5, 0.3333, 0.2443], ["C", 0.6667, 0.6667, 0.2443], ["C", 0.8333, 0.0, 0.2443], ["C", 0.6667, 0.1667, 0.2443], ["C", 0.8333, 0.5, 0.2443], ["C", 0.0, 0.8333, 0.2443], ["C", 0.0, 0.3333, 0.2443], ["H", 0.1667, 0.6667, 0.2688], ["H", 0.3333, 0.0, 0.2688], ["H", 0.1667, 0.1667, 0.2688], ["H", 0.3333, 0.5, 0.2688], ["H", 0.5, 0.8333, 0.2688], ["H", 0.5, 0.3333, 0.2688], ["H", 0.6667, 0.6667, 0.2688], ["H", 0.8333, 0.0, 0.2688], ["H", 0.6667, 0.1667, 0.2688], ["H", 0.8333, 0.5, 0.2688], ["H", 0.0, 0.8333, 0.2688], ["H", 0.0, 0.3333, 0.2688], ["O", 0.7318, 0.434, 0.9079], ["O", 0.0899, 0.0076, 0.8343], ["O", 0.8395, 0.1653, 0.664], ["Zr", 0.4969, 0.7156, 0.9291], ["O", 0.9458, 0.2221, 0.8327], ["O", 0.1167, 0.4794, 0.784], ["O", 0.6867, 0.3568, 0.9633], ["Zr", 0.0506, 0.2147, 0.696], ["O", 0.9857, 0.4997, 0.663], ["O", 0.3834, 0.8109, 0.9091], ["O", 0.6474, 0.6632, 0.9089], ["O", 0.2617, 0.8114, 0.7799], ["Zr", 0.9843, 0.3541, 0.8699], ["O", 0.6272, 0.1372, 0.8462], ["O", 0.1741, 0.8628, 0.9649], ["O", 0.7148, 0.752, 0.7718], ["O", 0.8419, 0.663, 0.6636], ["O", 0.3299, 0.6632, 0.663], ["O", 0.4864, 0.4896, 0.6636], ["Zr", 0.4509, 0.3111, 0.8104], ["O", 0.9976, 0.9997, 0.9624], ["Zr", 0.3507, 0.4719, 0.868], ["Zr", 0.6229, 0.2923, 0.8747], ["O", 0.0987, 0.9303, 0.7749], ["O", 0.7735, 0.2736, 0.7819], ["Zr", 0.8322, 0.5642, 0.8191], ["Zn", 0.9949, 0.8471, 0.6837], ["O", 0.0746, 0.7161, 0.8254], ["O", 0.8565, 0.4289, 0.8488], ["Zn", 0.6141, 0.7531, 0.8119], ["Zr", 0.4312, 0.8032, 0.7545], ["O", 0.7645, 0.305, 0.7228], ["Zr", 0.9399, 0.4224, 0.7544], ["O", 0.4908, 0.4921, 0.9605], ["Zn", 0.4759, 0.6422, 0.6856], ["O", 0.6063, 0.414, 0.8421], ["Zr", 0.2667, 0.1343, 0.7476], ["O", 0.0337, 0.4823, 0.9074], ["Zn", 0.672, 0.5313, 0.9375], ["O", 0.9841, 0.5778, 0.7191], ["O", 0.0619, 0.3597, 0.7269], ["Zr", 0.2039, 0.1339, 0.8702], ["Zr", 0.2242, 0.6456, 0.8155], ["O", 0.4928, 0.0016, 0.9621], ["Zr", 0.7424, 0.105, 0.8125], ["O", 0.9364, 0.5941, 0.7755], ["Zr", 0.0992, 0.7691, 0.7457], ["O", 0.4101, 0.321, 0.8894], ["O", 0.3459, 0.1571, 0.6621], ["Zr", 0.9027, 0.9366, 0.7569], ["O", 0.8558, 0.0332, 0.7189], ["O", 0.0089, 0.5167, 0.9638], ["O", 0.7901, 0.713, 0.8357], ["Zn", 0.1978, 0.3782, 0.7622], ["O", 0.1554, 0.3385, 0.6612], ["O", 0.9296, 0.9075, 0.8936], ["O", 0.1712, 0.3258, 0.9622], ["Zr", 0.687, 0.0037, 0.6902], ["Zr", 0.58, 0.5572, 0.7526], ["Zn", 0.4422, 0.3216, 0.69], ["O", 0.5509, 0.9902, 0.7233], ["O", 0.2592, 0.728, 0.7256], ["Zr", 0.5115, 0.9403, 0.8697], ["O", 0.4719, 0.2226, 0.726], ["O", 0.3809, 0.3805, 0.768], ["O", 0.3621, 0.1239, 0.8422], ["O", 0.0976, 0.161, 0.7665], ["Zr", 0.0045, 0.8632, 0.9313], ["O", 0.3517, 0.1807, 0.9622], ["Zr", 0.3382, 0.9754, 0.9304], ["O", 0.5125, 0.0019, 0.6633], ["Zr", 0.5948, 0.1671, 0.7514], ["O", 0.6547, 0.5144, 0.7158], ["O", 0.4025, 0.1321, 0.783], ["O", 0.6532, 0.8316, 0.6644], ["Zr", 0.7366, 0.7956, 0.8727], ["Zn", 0.3458, 0.9967, 0.6853], ["O", 0.4194, 0.6819, 0.792], ["O", 0.1921, 0.5177, 0.8521], ["O", 0.6717, 0.9197, 0.8417], ["Zn", 0.1724, 0.6487, 0.9297], ["O", 0.8057, 0.2262, 0.8984], ["Zn", 0.1616, 0.6363, 0.6869], ["O", 0.6477, 0.904, 0.9011], ["O", 0.1393, 0.2727, 0.8859], ["O", 0.006, 0.0158, 0.6642], ["O", 0.572, 0.9959, 0.78], ["O", 0.495, 0.6751, 0.7286], ["Zr", 0.3013, 0.3076, 0.9327], ["O", 0.8451, 0.0126, 0.7923], ["O", 0.21, 0.0761, 0.9149], ["O", 0.3464, 0.5151, 0.9132], ["Zr", 0.8517, 0.3691, 0.9339], ["O", 0.6642, 0.3385, 0.6619], ["O", 0.1417, 0.8088, 0.9115], ["Zr", 0.2236, 0.935, 0.8156], ["O", 0.3329, 0.6734, 0.9622], ["O", 0.2335, 0.9631, 0.7219], ["Zn", 0.0483, 0.1412, 0.8113], ["O", 0.6576, 0.8419, 0.9617], ["O", 0.2334, 0.2346, 0.7111], ["Zn", 0.7404, 0.0323, 0.9342], ["O", 0.4873, 0.0919, 0.8971], ["O", 0.1638, 0.8289, 0.6642], ["O", 0.2881, 0.3216, 0.8319], ["O", 0.5133, 0.6542, 0.8536], ["O", 0.6437, 0.4641, 0.7867], ["O", 0.3525, 0.8508, 0.8385], ["Zr", 0.7992, 0.4812, 0.6926], ["O", 0.9433, 0.8149, 0.7258], ["O", 0.8495, 0.6854, 0.9604], ["O", 0.8343, 0.1881, 0.9616]]}, "structure_after_r2scan": {"lattice_angstrom": [[9.228, 5.328, 0.0], [-9.228, 5.328, 0.0], [0.0, 0.0, 43.802]], "sites_fractional": [["Si", 0.9959, 0.4961, 0.6254], ["Si", 0.165, 0.8287, 0.6261], ["Si", 0.0016, 0.0016, 0.6263], ["Si", 0.1659, 0.333, 0.6247], ["Si", 0.3316, 0.6631, 0.6255], ["Si", 0.3343, 0.1622, 0.6256], ["Si", 0.4957, 0.4934, 0.6261], ["Si", 0.6643, 0.8293, 0.6257], ["Si", 0.5014, 0.9973, 0.6256], ["Si", 0.6642, 0.3302, 0.6248], ["Si", 0.8323, 0.662, 0.6259], ["Si", 0.8346, 0.166, 0.6256], ["C", 0.1647, 0.6631, 0.6117], ["C", 0.3328, 0.9949, 0.6116], ["C", 0.1678, 0.1657, 0.6116], ["C", 0.333, 0.4984, 0.611], ["C", 0.4993, 0.8303, 0.6114], ["C", 0.4982, 0.3302, 0.611], ["C", 0.6649, 0.663, 0.6125], ["C", 0.8323, 0.9974, 0.6121], ["C", 0.6671, 0.1646, 0.6116], ["C", 0.8311, 0.4971, 0.6107], ["C", 0.9991, 0.8321, 0.6123], ["C", 0.9983, 0.3313, 0.611], ["Si", 0.1663, 0.666, 0.5684], ["Si", 0.3332, 0.9988, 0.5684], ["Si", 0.167, 0.1664, 0.5684], ["Si", 0.3333, 0.4997, 0.5681], ["Si", 0.4997, 0.8327, 0.5682], ["Si", 0.4995, 0.333, 0.5681], ["Si", 0.6662, 0.6659, 0.5686], ["Si", 0.8331, 0.9994, 0.5685], ["Si", 0.6669, 0.1663, 0.5682], ["Si", 0.8329, 0.4996, 0.568], ["Si", 0.9999, 0.8332, 0.5686], ["Si", 0.9993, 0.3329, 0.5681], ["C", 0.1667, 0.5, 0.5539], ["C", 0.3333, 0.8333, 0.5539], ["C", 0.1667, 1.0, 0.5539], ["C", 0.3333, 0.3333, 0.5539], ["C", 0.5, 0.6667, 0.5539], ["C", 0.5, 0.1667, 0.5539], ["C", 0.6667, 0.5, 0.5539], ["C", 0.8333, 0.8333, 0.5539], ["C", 0.6667, 1.0, 0.5539], ["C", 0.8333, 0.3333, 0.5539], ["C", 0.0, 0.6667, 0.5539], ["C", 0.0, 0.1667, 0.5539], ["Si", 0.1667, 0.5, 0.5107], ["Si", 0.3333, 0.8333, 0.5107], ["Si", 0.1667, 1.0, 0.5107], ["Si", 0.3333, 0.3333, 0.5107], ["Si", 0.5, 0.6667, 0.5107], ["Si", 0.5, 0.1667, 0.5107], ["Si", 0.6667, 0.5, 0.5107], ["Si", 0.8333, 0.8333, 0.5107], ["Si", 0.6667, 1.0, 0.5107], ["Si", 0.8333, 0.3333, 0.5107], ["Si", 0.0, 0.6667, 0.5107], ["Si", 0.0, 0.1667, 0.5107], ["C", 0.1667, 0.6667, 0.4963], ["C", 0.3333, 0.0, 0.4963], ["C", 0.1667, 0.1667, 0.4963], ["C", 0.3333, 0.5, 0.4963], ["C", 0.5, 0.8333, 0.4963], ["C", 0.5, 0.3333, 0.4963], ["C", 0.6667, 0.6667, 0.4963], ["C", 0.8333, 0.0, 0.4963], ["C", 0.6667, 0.1667, 0.4963], ["C", 0.8333, 0.5, 0.4963], ["C", 0.0, 0.8333, 0.4963], ["C", 0.0, 0.3333, 0.4963], ["Si", 0.1667, 0.6667, 0.4532], ["Si", 0.3333, 0.0, 0.4532], ["Si", 0.1667, 0.1667, 0.4532], ["Si", 0.3333, 0.5, 0.4532], ["Si", 0.5, 0.8333, 0.4532], ["Si", 0.5, 0.3333, 0.4532], ["Si", 0.6667, 0.6667, 0.4532], ["Si", 0.8333, 0.0, 0.4532], ["Si", 0.6667, 0.1667, 0.4532], ["Si", 0.8333, 0.5, 0.4532], ["Si", 0.0, 0.8333, 0.4532], ["Si", 0.0, 0.3333, 0.4532], ["C", 1.0, 0.5, 0.4389], ["C", 0.1667, 0.8333, 0.4389], ["C", 0.0, 0.0, 0.4389], ["C", 0.1667, 0.3333, 0.4389], ["C", 0.3333, 0.6667, 0.4389], ["C", 0.3333, 0.1667, 0.4389], ["C", 0.5, 0.5, 0.4389], ["C", 0.6667, 0.8333, 0.4389], ["C", 0.5, 1.0, 0.4389], ["C", 0.6667, 0.3333, 0.4389], ["C", 0.8333, 0.6667, 0.4389], ["C", 0.8333, 0.1667, 0.4389], ["Si", 1.0, 0.5, 0.3957], ["Si", 0.1667, 0.8333, 0.3957], ["Si", 0.0, 0.0, 0.3957], ["Si", 0.1667, 0.3333, 0.3957], ["Si", 0.3333, 0.6667, 0.3957], ["Si", 0.3333, 0.1667, 0.3957], ["Si", 0.5, 0.5, 0.3957], ["Si", 0.6667, 0.8333, 0.3957], ["Si", 0.5, 1.0, 0.3957], ["Si", 0.6667, 0.3333, 0.3957], ["Si", 0.8333, 0.6667, 0.3957], ["Si", 0.8333, 0.1667, 0.3957], ["C", 0.1667, 0.6667, 0.3813], ["C", 0.3333, 0.0, 0.3813], ["C", 0.1667, 0.1667, 0.3813], ["C", 0.3333, 0.5, 0.3813], ["C", 0.5, 0.8333, 0.3813], ["C", 0.5, 0.3333, 0.3813], ["C", 0.6667, 0.6667, 0.3813], ["C", 0.8333, 0.0, 0.3813], ["C", 0.6667, 0.1667, 0.3813], ["C", 0.8333, 0.5, 0.3813], ["C", 0.0, 0.8333, 0.3813], ["C", 0.0, 0.3333, 0.3813], ["H", 0.1667, 0.6667, 0.3569], ["H", 0.3333, 0.0, 0.3569], ["H", 0.1667, 0.1667, 0.3569], ["H", 0.3333, 0.5, 0.3569], ["H", 0.5, 0.8333, 0.3569], ["H", 0.5, 0.3333, 0.3569], ["H", 0.6667, 0.6667, 0.3569], ["H", 0.8333, 0.0, 0.3569], ["H", 0.6667, 0.1667, 0.3569], ["H", 0.8333, 0.5, 0.3569], ["H", 0.0, 0.8333, 0.3569], ["H", 0.0, 0.3333, 0.3569], ["Si", 0.0014, 0.5036, 0.0008], ["Si", 0.1687, 0.8418, 0.002], ["Si", 0.9998, 0.0017, 0.9992], ["Si", 0.1656, 0.3327, 0.9999], ["Si", 0.3326, 0.668, 0.9997], ["Si", 0.3366, 0.171, 0.0002], ["Si", 0.499, 0.5001, 0.999], ["Si", 0.6662, 0.8358, 0.9996], ["Si", 0.4978, 0.0005, 0.9998], ["Si", 0.6699, 0.3373, 0.0003], ["Si", 0.8371, 0.6701, 0.9992], ["Si", 0.8325, 0.1685, 0.0003], ["C", 0.1682, 0.6712, 0.014], ["C", 0.3361, 0.0053, 0.0153], ["C", 0.1668, 0.1671, 0.0141], ["C", 0.333, 0.5009, 0.0137], ["C", 0.4997, 0.8342, 0.0141], ["C", 0.5027, 0.3372, 0.0142], ["C", 0.6673, 0.668, 0.0127], ["C", 0.8332, 0.0019, 0.0136], ["C", 0.6659, 0.1678, 0.014], ["C", 0.8353, 0.504, 0.0147], ["C", 0.9989, 0.8358, 0.0147], ["C", 0.0003, 0.3349, 0.0142], ["Si", 0.167, 0.6674, 0.0574], ["Si", 0.3342, 0.0013, 0.0578], ["Si", 0.1665, 0.1663, 0.0572], ["Si", 0.3334, 0.5, 0.0571], ["Si", 0.4998, 0.8333, 0.0572], ["Si", 0.5005, 0.3341, 0.0573], ["Si", 0.6667, 0.6665, 0.0568], ["Si", 0.8333, 0.0002, 0.0571], ["Si", 0.6662, 0.1666, 0.0572], ["Si", 0.8336, 0.501, 0.0575], ["Si", 0.9993, 0.8335, 0.0575], ["Si", 1.0, 0.3333, 0.0574], ["C", 0.1667, 0.5, 0.0717], ["C", 0.3333, 0.8333, 0.0717], ["C", 0.1667, 1.0, 0.0717], ["C", 0.3333, 0.3333, 0.0717], ["C", 0.5, 0.6667, 0.0717], ["C", 0.5, 0.1667, 0.0717], ["C", 0.6667, 0.5, 0.0717], ["C", 0.8333, 0.8333, 0.0717], ["C", 0.6667, 1.0, 0.0717], ["C", 0.8333, 0.3333, 0.0717], ["C", 0.0, 0.6667, 0.0717], ["C", 0.0, 0.1667, 0.0717], ["Si", 0.1667, 0.5, 0.115], ["Si", 0.3333, 0.8333, 0.115], ["Si", 0.1667, 1.0, 0.115], ["Si", 0.3333, 0.3333, 0.115], ["Si", 0.5, 0.6667, 0.115], ["Si", 0.5, 0.1667, 0.115], ["Si", 0.6667, 0.5, 0.115], ["Si", 0.8333, 0.8333, 0.115], ["Si", 0.6667, 1.0, 0.115], ["Si", 0.8333, 0.3333, 0.115], ["Si", 0.0, 0.6667, 0.115], ["Si", 0.0, 0.1667, 0.115], ["C", 0.1667, 0.6667, 0.1294], ["C", 0.3333, 0.0, 0.1294], ["C", 0.1667, 0.1667, 0.1294], ["C", 0.3333, 0.5, 0.1294], ["C", 0.5, 0.8333, 0.1294], ["C", 0.5, 0.3333, 0.1294], ["C", 0.6667, 0.6667, 0.1294], ["C", 0.8333, 0.0, 0.1294], ["C", 0.6667, 0.1667, 0.1294], ["C", 0.8333, 0.5, 0.1294], ["C", 0.0, 0.8333, 0.1294], ["C", 0.0, 0.3333, 0.1294], ["Si", 0.1667, 0.6667, 0.1725], ["Si", 0.3333, 0.0, 0.1725], ["Si", 0.1667, 0.1667, 0.1725], ["Si", 0.3333, 0.5, 0.1725], ["Si", 0.5, 0.8333, 0.1725], ["Si", 0.5, 0.3333, 0.1725], ["Si", 0.6667, 0.6667, 0.1725], ["Si", 0.8333, 0.0, 0.1725], ["Si", 0.6667, 0.1667, 0.1725], ["Si", 0.8333, 0.5, 0.1725], ["Si", 0.0, 0.8333, 0.1725], ["Si", 0.0, 0.3333, 0.1725], ["C", 1.0, 0.5, 0.1867], ["C", 0.1667, 0.8333, 0.1867], ["C", 0.0, 0.0, 0.1867], ["C", 0.1667, 0.3333, 0.1867], ["C", 0.3333, 0.6667, 0.1867], ["C", 0.3333, 0.1667, 0.1867], ["C", 0.5, 0.5, 0.1867], ["C", 0.6667, 0.8333, 0.1867], ["C", 0.5, 1.0, 0.1867], ["C", 0.6667, 0.3333, 0.1867], ["C", 0.8333, 0.6667, 0.1867], ["C", 0.8333, 0.1667, 0.1867], ["Si", 1.0, 0.5, 0.2299], ["Si", 0.1667, 0.8333, 0.2299], ["Si", 0.0, 0.0, 0.2299], ["Si", 0.1667, 0.3333, 0.2299], ["Si", 0.3333, 0.6667, 0.2299], ["Si", 0.3333, 0.1667, 0.2299], ["Si", 0.5, 0.5, 0.2299], ["Si", 0.6667, 0.8333, 0.2299], ["Si", 0.5, 1.0, 0.2299], ["Si", 0.6667, 0.3333, 0.2299], ["Si", 0.8333, 0.6667, 0.2299], ["Si", 0.8333, 0.1667, 0.2299], ["C", 0.1667, 0.6667, 0.2443], ["C", 0.3333, 0.0, 0.2443], ["C", 0.1667, 0.1667, 0.2443], ["C", 0.3333, 0.5, 0.2443], ["C", 0.5, 0.8333, 0.2443], ["C", 0.5, 0.3333, 0.2443], ["C", 0.6667, 0.6667, 0.2443], ["C", 0.8333, 0.0, 0.2443], ["C", 0.6667, 0.1667, 0.2443], ["C", 0.8333, 0.5, 0.2443], ["C", 0.0, 0.8333, 0.2443], ["C", 0.0, 0.3333, 0.2443], ["H", 0.1667, 0.6667, 0.2688], ["H", 0.3333, 0.0, 0.2688], ["H", 0.1667, 0.1667, 0.2688], ["H", 0.3333, 0.5, 0.2688], ["H", 0.5, 0.8333, 0.2688], ["H", 0.5, 0.3333, 0.2688], ["H", 0.6667, 0.6667, 0.2688], ["H", 0.8333, 0.0, 0.2688], ["H", 0.6667, 0.1667, 0.2688], ["H", 0.8333, 0.5, 0.2688], ["H", 0.0, 0.8333, 0.2688], ["H", 0.0, 0.3333, 0.2688], ["O", 0.7227, 0.3976, 0.9063], ["O", 0.0958, 0.9907, 0.8344], ["O", 0.838, 0.1599, 0.664], ["Zr", 0.5043, 0.7002, 0.9303], ["O", 0.9454, 0.1928, 0.8344], ["O", 0.1155, 0.4638, 0.7845], ["O", 0.6873, 0.351, 0.9631], ["Zr", 0.0516, 0.2033, 0.6955], ["O", 0.9856, 0.4955, 0.6628], ["O", 0.3855, 0.7888, 0.9083], ["O", 0.6513, 0.6412, 0.9088], ["O", 0.2629, 0.798, 0.78], ["Zr", 0.9845, 0.3347, 0.8698], ["O", 0.6348, 0.1244, 0.849], ["O", 0.1725, 0.8667, 0.9653], ["O", 0.7166, 0.7352, 0.7722], ["O", 0.8395, 0.6559, 0.6636], ["O", 0.3311, 0.661, 0.6631], ["O", 0.4861, 0.4844, 0.6636], ["Zr", 0.4535, 0.3006, 0.8098], ["O", 0.9917, 0.9932, 0.9616], ["Zr", 0.3535, 0.4573, 0.868], ["Zr", 0.5849, 0.2612, 0.8757], ["O", 0.099, 0.9166, 0.7748], ["O", 0.7762, 0.2597, 0.7822], ["Zr", 0.8381, 0.547, 0.8188], ["Zn", 0.9915, 0.8393, 0.683], ["O", 0.0818, 0.7073, 0.8255], ["O", 0.8872, 0.4225, 0.8449], ["Zn", 0.6126, 0.7377, 0.8113], ["Zr", 0.4318, 0.792, 0.755], ["O", 0.7637, 0.2956, 0.7229], ["Zr", 0.941, 0.4088, 0.7543], ["O", 0.494, 0.4963, 0.9605], ["Zn", 0.4765, 0.6369, 0.6855], ["O", 0.6158, 0.3921, 0.8402], ["Zr", 0.2667, 0.122, 0.7476], ["O", 0.0299, 0.4602, 0.9073], ["Zn", 0.6739, 0.5099, 0.9379], ["O", 0.9855, 0.5655, 0.7191], ["O", 0.0608, 0.3449, 0.7273], ["Zr", 0.2037, 0.115, 0.8709], ["Zr", 0.2209, 0.6283, 0.8161], ["O", 0.483, 0.9925, 0.9627], ["Zr", 0.7424, 0.0912, 0.8135], ["O", 0.9407, 0.5816, 0.7753], ["Zr", 0.1018, 0.7573, 0.7457], ["O", 0.413, 0.3022, 0.8898], ["O", 0.3467, 0.1534, 0.6624], ["Zr", 0.9031, 0.9228, 0.7565], ["O", 0.8564, 0.0212, 0.7185], ["O", 0.0018, 0.5019, 0.9635], ["O", 0.8009, 0.6951, 0.8369], ["Zn", 0.1948, 0.3616, 0.7629], ["O", 0.1557, 0.3342, 0.6616], ["O", 0.9315, 0.8948, 0.894], ["O", 0.1682, 0.3242, 0.9624], ["Zr", 0.6872, 0.9989, 0.6904], ["Zr", 0.5794, 0.5431, 0.7522], ["Zn", 0.4546, 0.317, 0.6899], ["O", 0.5528, 0.9814, 0.7241], ["O", 0.2592, 0.7133, 0.726], ["Zr", 0.5168, 0.9211, 0.8703], ["O", 0.4739, 0.2163, 0.7271], ["O", 0.3801, 0.369, 0.7684], ["O", 0.3702, 0.1129, 0.8437], ["O", 0.0972, 0.146, 0.767], ["Zr", 0.0054, 0.8494, 0.9323], ["O", 0.3451, 0.1855, 0.9629], ["Zr", 0.3319, 0.9397, 0.9298], ["O", 0.5132, 0.998, 0.6635], ["Zr", 0.5959, 0.1575, 0.7522], ["O", 0.6527, 0.5023, 0.7148], ["O", 0.4006, 0.1191, 0.7836], ["O", 0.6541, 0.8286, 0.6643], ["Zr", 0.7407, 0.7745, 0.8727], ["Zn", 0.3434, 0.9894, 0.6846], ["O", 0.4181, 0.6683, 0.7919], ["O", 0.1966, 0.4993, 0.8522], ["O", 0.6716, 0.8999, 0.8414], ["Zn", 0.1677, 0.6189, 0.9309], ["O", 0.8281, 0.1944, 0.9015], ["Zn", 0.1621, 0.6261, 0.687], ["O", 0.6499, 0.88, 0.901], ["O", 0.147, 0.2557, 0.8887], ["O", 0.0054, 0.0103, 0.6641], ["O", 0.5694, 0.9851, 0.7811], ["O", 0.4985, 0.6667, 0.7286], ["Zr", 0.289, 0.2941, 0.9329], ["O", 0.8397, 0.9971, 0.7911], ["O", 0.2112, 0.0486, 0.9143], ["O", 0.3496, 0.502, 0.9128], ["Zr", 0.8493, 0.3453, 0.934], ["O", 0.6631, 0.3331, 0.6621], ["O", 0.1295, 0.7723, 0.9142], ["Zr", 0.2313, 0.9217, 0.8157], ["O", 0.333, 0.6673, 0.9619], ["O", 0.2412, 0.9524, 0.7226], ["Zn", 0.0426, 0.1139, 0.8113], ["O", 0.6599, 0.8369, 0.9618], ["O", 0.2303, 0.2191, 0.7114], ["Zn", 0.7768, 0.0232, 0.9317], ["O", 0.4804, 0.063, 0.8975], ["O", 0.1623, 0.8243, 0.6642], ["O", 0.2909, 0.3039, 0.8331], ["O", 0.5213, 0.6277, 0.8514], ["O", 0.6434, 0.4479, 0.7852], ["O", 0.3563, 0.836, 0.8389], ["Zr", 0.803, 0.4747, 0.6923], ["O", 0.9461, 0.8032, 0.7252], ["O", 0.8483, 0.6776, 0.9608], ["O", 0.8303, 0.1736, 0.9624]]}, "definitions": "The barrier for holes is the channel's valence edge less the insulator's, and that for electrons is the insulator's conduction edge less the channel's. By our own rule, the glass's valence edge passes over one filled level for every 20 anions, which in oxides usually puts it 0.2 to 0.7 eV under the highest, and with nitrogen can put it further. Its conduction edge passes over up to as many empty levels that are spread over fewer than ten atoms.", "run_times": ["r²SCAN and HSE06 on the channel's crystal (8 atoms): 8 s on 16 vCPUs (Intel Xeon).", "melt, quench and vibrations of the glass with PET-MAD, 6 runs (108 atoms): 2,171 to 2,923 s each on 4 vCPUs (AMD EPYC).", "r²SCAN relaxation of the glass in the DFT code, 6 runs (108 atoms): 255 to 839 s each on 16 vCPUs (Intel Xeon).", "levels of the glass in the DFT code, once with HSE06 and twice with dielectric-dependent PBE0, 6 runs (108 atoms): 360 to 700 s each on 16 vCPUs (Intel Xeon).", "melt and quench of the insulator on the channel with PET-MAD, 10 runs (280 atoms): 532 to 2,054 s each on 16 vCPUs (AMD EPYC, Intel Xeon).", "r²SCAN relaxation of the stack in the DFT code, 10 runs (376 atoms): 250 to 514 s each on 16 vCPUs (Intel Xeon)."]}